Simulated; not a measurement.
{"formula": "C14H12CuN6O2S2", "space_group": "P-1", "property": "orbital make-up of the electronic states", "method": {"name": "r²SCAN+rVV10, with Löwdin's projections of the states", "program": "our DFT code", "known_error": "In our tests on 61 crystals, our DFT code and VASP agreed within 0.05 eV on a centre and 1 point on a share nine times in ten, but another choice of orbitals often changes a share by 10 to 60% of itself, and typically moves a centre by 0.1 eV, or by 0.3 for an early metal's d and 0.7 for a metal's p."}, "notes": ["Our DFT code projects the states on free atoms' orbitals, made orthogonal by Löwdin's method, and our own script averages over energy, so counts and shares are approximate.", "A shell's centre is the mean energy of the middle 80% of its filled states, over all its element's atoms, and its marks are the means around their 10% and 90% points. Its count includes its share of the bonds, so a formally empty shell has one too.", "Energies are from the valence-band top, and states are counted down to −12 eV. A shell may have gaps between its marks, so its centre is a mean and needn't be a level. Weight in a distant band can pull a mark far out, and the centre too.", "The shares of the highest filled and the lowest empty state are means over any states that are degenerate with them. Those within 0.3 eV can differ, since a flatter band nearby can outweigh that state.", "The rest of the states lies in shells that aren't named, such as most elements' outer s, or in no orbital, as between the atoms. Most metals' empty p shells aren't projected on, so their neighbours' counts and shares take in part of that weight.", "The remaining notes are on the crystal's structure and ground state.", "r²SCAN binds monovalent Cu in oxides too weakly against divalent Cu and the metal, by about 0.1 eV for each Cu atom in our test against measurement. So it makes Cu₂O unstable against CuO and Cu, though the real one is stable.", "Without a U, the gap in r²SCAN+rVV10 of a compound with moments on an open d shell can be several times too narrow.", "r²SCAN+rVV10 can choose the wrong magnetic order, or give one to a crystal that really has none."], "caution": "Some of these results are doubtful; see the notes after them.", "values": {"filled_shells": {"Cu 3d": {"electrons_per_atom": 9.2, "centre_eV": -2.75, "lower_mark_eV": -5.0, "upper_mark_eV": -1.2}, "C 2p": {"electrons_per_atom": 2.4, "centre_eV": -5.47, "lower_mark_eV": -8.9, "upper_mark_eV": -2.4}, "O 2p": {"electrons_per_atom": 4.7, "centre_eV": -4.71, "lower_mark_eV": -8.3, "upper_mark_eV": -2.0}, "N 2p": {"electrons_per_atom": 3.7, "centre_eV": -5.0, "lower_mark_eV": -9.7, "upper_mark_eV": -1.4}, "H 1s": {"electrons_per_atom": 0.6, "centre_eV": -7.05, "lower_mark_eV": -10.2, "upper_mark_eV": -4.3}, "S 3p": {"electrons_per_atom": 4.4, "centre_eV": -2.08, "lower_mark_eV": -6.1, "upper_mark_eV": -0.3}}, "shares_within_0.3_eV_of_the_valence_band_top_percent": {"S 3p": 51, "N 2p": 21, "Cu 3d": 20, "O 2p": 3, "C 2p": 2, "the rest": 3}, "shares_within_0.3_eV_of_the_conduction_band_bottom_percent": {"Cu 3d": 60, "O 2p": 13, "N 2p": 13, "C 2p": 3, "H 1s": 1, "S 3p": 1, "the rest": 9}, "shares_of_the_highest_filled_state_percent": {"S 3p": 48, "Cu 3d": 26, "N 2p": 18, "O 2p": 5, "C 2p": 1, "the rest": 2}, "shares_of_the_lowest_empty_state_percent": {"Cu 3d": 60, "O 2p": 14, "N 2p": 12, "C 2p": 3, "H 1s": 1, "S 3p": 1, "the rest": 9}, "other_spins_edge_below_the_valence_band_top_eV": 0.2, "other_spins_edge_above_the_conduction_band_bottom_eV": 0.58, "top_and_bottom_have_opposite_spins": false}, "structure": {"cell": {"a": 6.513, "b": 7.092, "c": 9.564, "alpha": 98.11, "beta": 92.99, "gamma": 109.02}, "sites": [["Cu", "1a", 0, 0, 0], ["C", "2i", 0.0694, 0.1573, 0.7498], ["C", "2i", 0.1664, 0.9644, 0.2595], ["C", "2i", 0.1733, 0.2585, 0.6458], ["C", "2i", 0.1767, 0.7274, 0.727], ["C", "2i", 0.3927, 0.2548, 0.898], ["C", "2i", 0.3969, 0.3605, 0.6715], ["C", "2i", 0.4918, 0.641, 0.2014], ["O", "2i", 0.2336, 0.0534, 0.1573], ["N", "2i", 0.1786, 0.1571, 0.8731], ["N", "2i", 0.2319, 0.7774, 0.6185], ["N", "2i", 0.2988, 0.9793, 0.3726], ["H", "2i", 0.0821, 0.2598, 0.5479], ["H", "2i", 0.2516, 0.9009, 0.4542], ["H", "2i", 0.3174, 0.562, 0.1782], ["H", "2i", 0.4601, 0.0638, 0.3732], ["H", "2i", 0.4846, 0.4411, 0.5929], ["H", "2i", 0.4719, 0.2474, 0.9986], ["S", "2i", 0.102, 0.6592, 0.8771]], "relaxed_in": "r²SCAN+rVV10", "starting_structure": "a measured one from the Crystallography Open Database"}, "ground_state": {"method": "r²SCAN+rVV10", "program": "our DFT code", "energy_above_hull_meV_per_atom": 207, "magnetic_order": "ferromagnetic", "kind_of_order_is_decided_in_this_method": false}, "notes_on_the_results": {"notes": ["What a shell has below the lowest energy that is counted, as in the 2s bands of N, O and F, is left out, so its count can be short. That limit may run through a band here, so the marks and centres of H 1s may depend on it.", "The remaining notes are on the crystal's structure and ground state.", "Its volume ends 6% smaller than in the measured structure from which it began. The calculation leaves out thermal and zero-point expansion.", "The magnetic order is undecided, since the lowest states are too close to rank with confidence."]}, "run_times": {"this_property": ["Our DFT code, r²SCAN+rVV10 single point with density of states (37 atoms, 48 k-points, 486-point k-mesh for the density of states, spin-polarised): 2.4 min on 16 vCPUs (AMD EPYC)."]}}